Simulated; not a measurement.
{"formula": "TlIBr4", "space_group": "C2/c", "property": "spin–orbit splittings at the band edges", "method": {"name": "r²SCAN with spin–orbit coupling", "program": "dft", "known_error": "In our tests on 11 semiconductors with no atom heavier than tellurium, r²SCAN's split-off energies were typically 5% under the measured ones (in Carrier and Wei, arXiv:cond-mat/0403409), while its gaps are usually too narrow, and its spin splittings have had only one test against measurement (Sakano et al., arXiv:1205.3005)."}, "notes": ["The bands, and so the gap, were made self-consistent with spin–orbit coupling, with no atom moved.", "The crystal has an inversion, which with time reversal keeps every level twofold, so no band's spins are split.", "Coordinates of k are in the reciprocal axes of the conventional cell.", "The remaining notes are on the crystal's structure and ground state.", "The gap of a halide in r²SCAN+rVV10 is typically 25 to 35% too narrow, by our tests."], "caution": "The crystal's structure or ground state is in some doubt; see the notes after the results.", "values": {"r²SCAN_gap_without_the_coupling_eV": 1.2, "r²SCAN_gap_with_the_coupling_eV": 1.12, "valence_top_at": "near k = (0.06, 0.02, −0.13)", "conduction_bottom_at": "Γ", "valence_spin_splitting_meV": 0, "valence_spin_splitting_coefficient_α_eV_Å": 0, "conduction_spin_splitting_meV": 0, "conduction_spin_splitting_coefficient_α_eV_Å": 0}, "structure": {"cell": {"a": 7.454, "b": 18.619, "c": 6.864, "beta": 93.91}, "sites": [["Tl", "4e", 0, 0.0509, 0.25], ["I", "4e", 0, 0.6609, 0.25], ["Br", "8f", 0.1713, 0.1615, 0.0594], ["Br", "8f", 0.2283, 0.0465, 0.5885]], "relaxed_in": "r²SCAN+rVV10", "starting_structure": "a calculated one from the Alexandria database"}, "ground_state": {"method": "r²SCAN+rVV10", "program": "dft", "energy_above_hull_meV_per_atom": 45, "magnetic_order": "none"}, "notes_on_the_results": {"notes": ["Without the coupling, neither edge is a threefold level that lies clear of the other bands, so no split-off energy is given.", "The remaining notes are on the crystal's structure and ground state.", "The crystal's relaxation moved far from the starting structure."]}, "run_times": {"this_property": ["r²SCAN single point, 2 runs (12 atoms): 13 s (24 k-points) and 31 s (90 k-points) on 4 vCPUs (Intel Xeon).", "r²SCAN single point with band energies (12 atoms, 24 k-points, bands at 68 k-points): 12 s on 16 vCPUs (Intel Xeon).", "r²SCAN single point with band energies, 2 runs (12 atoms, 24 k-points): 16 s (bands at 6 k-points) and 24 s (bands at 17 k-points) on 4 vCPUs (Intel Xeon).", "r²SCAN+SOC single point with band energies (12 atoms, 24 k-points, with a search for the band edges over many further k-points): 11 s on 16 vCPUs (AMD EPYC).", "Together these used 12 vCPU-minutes."]}}